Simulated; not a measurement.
{"formula": "Ni2Se2BrCl", "space_group": "Pmm2", "property": "Bader charges", "method": {"name": "r²SCAN+rVV10, with Bader's analysis of the density", "program": "our DFT code", "known_error": "In our tests on over 100 crystals, our DFT code's and VASP's mean charges of an element differed by 0.01 e in the median, and by about 0.3 e at most, in perchlorates, where our DFT code's match a calculation with all the electrons."}, "notes": ["Sites are numbered by element in the order of the structure's list, and are given only where an element's atoms differ by 0.05 e or more.", "A Bader charge is not an oxidation state: in a salt it's usually smaller, and in an alloy it also counts how the atoms share the space.", "Our own script averages the atoms' charges, and gives any maximum of the density on a bond between two like atoms of a non-metal or metalloid to those atoms.", "Electrons between the atoms, as in an electride, count as an atom's unless the density has a maximum there.", "The remaining notes are on the crystal's structure and ground state.", "Without a U, r²SCAN+rVV10 can turn an insulating oxide or halide with moments into a metal.", "r²SCAN+rVV10 can give a metal moments that are too large, or that the real one lacks, and can choose the wrong order."], "values": {"mean_charges_e": {"Ni": 0.66, "Se": -0.24, "Br": -0.35, "Cl": -0.49}, "charges_of_unlike_sites_e": {"Ni1": 0.69, "Ni2": 0.62}, "mean_basin_volumes_Å3": {"Ni": 10.3, "Se": 22.8, "Br": 29.2, "Cl": 25.4}}, "structure": {"cell": {"a": 3.371, "b": 5.071, "c": 7.061}, "sites": [["Ni", "1a", 0, 0, 0], ["Ni", "1d", 0.5, 0.5, 0.2609], ["Se", "1b", 0, 0.5, 0.0317], ["Se", "1c", 0.5, 0, 0.2296], ["Br", "1b", 0, 0.5, 0.5002], ["Cl", "1c", 0.5, 0, 0.7835]], "relaxed_in": "r²SCAN+rVV10", "starting_structure": "a calculated one, made by putting other elements into a structure from the Materials Project or the Crystallography Open Database and relaxing it with the learned potential PET-OMat"}, "ground_state": {"method": "r²SCAN+rVV10", "program": "our DFT code", "energy_above_hull_meV_per_atom": 109, "magnetic_order": "antiferromagnetic"}, "run_times": {"this_property": ["Our DFT code, r²SCAN+rVV10 single point with Bader charges (12 atoms, 384 k-points, spin-polarised): 1.7 min on 16 vCPUs (AMD EPYC)."]}}